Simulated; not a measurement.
{"formula": "Ti2MnPt3", "space_group": "P4/mmm", "property": "relaxed structure and formation energy", "method": {"name": "r²SCAN", "program": "our DFT code", "known_error": "On magnetic metals in our tests, it missed measured formation enthalpies by 0.08 eV per atom and volumes by 2% on average. Its competing phases and elements may have used any of our builds. Put on one zero, their energies agreed within 0.13 meV per atom in nine of ten, but about one magnetic run in fifty ended in another state."}, "notes": ["A learned potential took the relaxation's first steps, and DFT finished it. No distortion of lower symmetry was looked for, except any that an order of spins or orbitals brings, so the crystal may be unstable against one.", "The values with spin–orbit coupling rest on a further run, with no atom moved and the spins started along c. All the others leave it out. In our tests on six compounds, our DFT code and VASP differed by 0.01 eV per atom on average in the coupling's effect on the formation energy.", "The hull is built from a list of measured and predicted phases of these elements, in the same method. Most of those were relaxed by a learned potential and then loosely by DFT, which in a few left the potential's cell as it was.", "In our tests the cohesive energies of 22 transition metals missed by 0.4 eV per atom on average, and a compound carries its elements' errors in proportion.", "The states at the Fermi level are averaged over about 0.1 eV.", "A label such as Pt1 counts that element's sites, in the structure's order.", "The formation energy is relative to ω-Ti (lower in r²SCAN than its usual form), antiferromagnetic δ-Mn (lower in r²SCAN than its usual form) and fcc Pt.", "Our list of phases has no other structure of this formula, so none was compared.", "r²SCAN can give a metal moments that are too large, or that the real one lacks, and can choose the wrong order."], "caution": "Some of these results are doubtful; see the notes after them.", "structure": {"cell": {"a": 2.822, "c": 11.419}, "sites": [["Ti", "2g", 0, 0, 0.3306], ["Mn", "1a", 0, 0, 0], ["Pt", "1d", 0.5, 0.5, 0.5], ["Pt", "2h", 0.5, 0.5, 0.165]], "relaxed_in": "r²SCAN", "before_relaxation": {"source": "a calculated one from the Alexandria database", "space_group": "P4/mmm", "cell": {"a": 2.86, "c": 11.296}, "sites": [["Ti", "2g", 0, 0, 0.3298], ["Mn", "1a", 0, 0, 0], ["Pt", "1d", 0.5, 0.5, 0.5], ["Pt", "2h", 0.5, 0.5, 0.164]]}}, "values": {"formation_energy_eV_per_atom": -0.915, "energy_above_hull_meV_per_atom": 9, "cohesive_energy_eV_per_atom": 5.85, "band_gap_eV": 0.0, "states_at_fermi_level_per_eV_per_atom": 0.42, "unenhanced_sommerfeld_coefficient_mJ_per_K2_per_mol_of_atoms": 0.99, "density_g_per_cm3": 13.43, "volume_Å3_per_atom": 15.16, "magnetic_order": "ferrimagnetic", "kind_of_order_is_decided_in_this_method": false, "net_moment_μB_per_formula_unit": 1.31, "formation_energy_with_spin_orbit_eV_per_atom": -0.902, "band_gap_with_spin_orbit_eV": 0.0, "states_at_fermi_level_with_spin_orbit_per_eV_per_atom": 0.42, "dimensions_of_bonding": 3, "is_polar": false, "nearest_neighbours_Å": {"Mn–Pt": 2.74, "Ti–Pt": 2.75}, "neighbours": {"Ti": "8 Pt (4 at 2.75 and 4 at 2.78 Å) and 4 Ti at 2.82 Å [cuboctahedron]", "Mn": "8 Pt at 2.74 Å and 4 Mn at 2.82 Å [cuboctahedron]", "Pt1": "8 Ti at 2.78 Å and 4 Pt at 2.82 Å [cuboctahedron]", "Pt2": "4 Mn at 2.74 Å, 4 Ti at 2.75 Å and 4 Pt at 2.82 Å [cuboctahedron]"}, "shortest_distances_of_other_pairs_Å": {"Ti–Mn": 3.77}, "lowest_mixture_of_other_formulas": [{"formula": "TiPt", "space_group": "P2_1/m", "share_of_atoms": 0.667, "formation_energy_eV_per_atom": -1.005, "structure_is_by_analogy": true}, {"formula": "MnPt", "space_group": "P4/mmm", "share_of_atoms": 0.333, "formation_energy_eV_per_atom": -0.76, "structure_is_from": "the Materials Project"}], "energy_above_that_mixture_meV_per_atom": 9}, "notes_on_the_results": {"notes": ["The magnetic order is undecided, since the lowest states are too close to rank with confidence."]}, "run_times": {"relaxation_and_ground_state": ["The learned potential PET-OMat, first guess at the structure, which DFT may not use (6 atoms): 8 s on 4 vCPUs (AMD EPYC).", "Our DFT code, r²SCAN single point, 10 runs (spin-polarised): from 8 s (6 atoms, 98 k-points) to 36 s (12 atoms, 256 k-points, light settings) on 4 vCPUs (AMD EPYC), summing to 3.3 min.", "Our DFT code, r²SCAN single point, 7 runs (spin-polarised): from 8 s (12 atoms, 256 k-points, light settings) to 39 s (24 atoms, 324 k-points) on 16 vCPUs (AMD EPYC), summing to 2.3 min.", "Our DFT code, r²SCAN relaxation, 6 runs (spin-polarised): from 8 s (6 atoms, 864 k-points, 4 steps) to 70 s (24 atoms, 112 k-points, 6 steps) on 16 vCPUs (AMD EPYC), summing to 2.7 min.", "Our DFT code, r²SCAN single point with band energies (12 atoms, 675 k-points, bands at 119 k-points, spin-polarised): 22 s on 16 vCPUs (AMD EPYC).", "Our DFT code, r²SCAN single point with density of states (12 atoms, 144 k-points, 1,152-point k-mesh for the density of states, spin-polarised): 18 s on 16 vCPUs (AMD EPYC).", "Our DFT code, r²SCAN+SOC single point with density of states (12 atoms, 144 k-points, 1,152-point k-mesh for the density of states): 29 s on 16 vCPUs (AMD EPYC).", "Together these used 1.9 vCPU-hours."]}}